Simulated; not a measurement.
{"formula": "AgIrTeO6", "space_group": "P-31c", "property": "phonon spectrum", "method": {"name": "harmonic phonons by finite displacements in r²SCAN", "program": "The DFT code for the forces and phonopy 4.13 for the interpolation, with our own scripts for the force constants and sums", "known_error": "In our tests on crystals that r²SCAN makes magnetic metals, the highest optical frequency at Γ, without any longitudinal shift, was typically 4% from the measured one and at worst 19% (12 crystals), but it gave a stable ferromagnet (hcp Co) a large imaginary mode in two programs."}, "notes": ["The force constants are from frozen waves at 4 distinct wavevectors, on a superlattice that is at least 10 Å across. The softest waves were calculated again with more k-points.", "The electrons are smeared by 0.15 eV, which weakens any anomaly that comes from the Fermi surface.", "The sums over the modes are given whether or not the crystal survives to each temperature, and leave out anharmonicity, thermal expansion, the electrons' part and the spins' part.", "The k-points can move a metal's low modes far: in our tests a denser mesh raised one by half in one metal, and made a large imaginary one real in another.", "The spectrum is that of this magnetic state, and weak moments that the real metal lacks could hide an instability.", "An instability that the Fermi surface causes between the calculated wavevectors could be missed, as could a weak one to a uniform strain.", "The Debye temperature is that of a Debye spectrum with the same mean frequency, and can lie far from the usual one, which rests on the sound waves.", "The dispersion's lines are in the reciprocal axes of the conventional cell, and run from Γ up to the wave that doubles the primitive cell. A point with * is interpolated, which is least sure for the lowest branches, and can make a real mode imaginary.", "The values leave out spin–orbit coupling.", "The remaining notes are on the crystal's structure and ground state.", "The magnetic orders were compared without spin–orbit coupling, which is strong on Ir, and can change which is lowest.", "r²SCAN can choose the wrong magnetic order, or give one to a crystal that really has none."], "caution": "Some of these results are doubtful; see the notes after them.", "structure": {"cell": {"a": 5.224, "c": 9.811}, "sites": [["Ag", "2b", 0, 0, 0], ["Ir", "2c", "1/3", "2/3", 0.25], ["Te", "2d", "2/3", "1/3", 0.25], ["O", "12i", -0.0008, 0.3734, 0.1404]], "relaxed_in": "r²SCAN", "starting_structure": "a calculated one from the Alexandria database"}, "values": {"has_imaginary_modes": false, "highest_frequency_cm-1": 654, "optical_frequencies_at_gamma_cm-1": [33, 33, 70, 93, 95, 95, 100, 113, 113, 146, 151, 202, 202, 215, 215, 257, 261, 262, 274, 275, 275, 277, 277, 294, 294, 301, 301, 422, 422, 429, 429, 506, 514, 522, 522, 523, 523, 537, 537, 562, 562, 562, 562, 613, 629, 637, 637, 637, 637, 651, 651], "frequencies_at_zone_boundary_cm-1": {"A": [21, 21, 21, 21, 47, 47, 98, 98, 105, 105, 105, 105, 148, 148, 208, 208, 208, 208, 257, 257, 270, 270, 276, 276, 276, 276, 298, 298, 298, 298, 426, 426, 426, 426, 510, 510, 523, 523, 523, 523, 548, 548, 548, 548, 562, 562, 622, 622, 637, 637, 645, 645, 645, 645], "M": [52, 54, 67, 73, 83, 87, 90, 94, 95, 97, 101, 124, 171, 175, 180, 197, 204, 208, 217, 226, 229, 233, 248, 255, 270, 272, 318, 320, 336, 347, 403, 408, 446, 450, 509, 509, 520, 525, 538, 541, 552, 555, 561, 564, 567, 569, 572, 606, 614, 633, 641, 643, 653, 653], "L": [54, 54, 69, 69, 85, 85, 88, 88, 99, 99, 113, 113, 173, 173, 187, 187, 204, 204, 223, 223, 232, 232, 259, 259, 265, 265, 319, 319, 342, 342, 406, 406, 448, 448, 509, 509, 524, 524, 540, 540, 552, 552, 559, 559, 575, 575, 582, 582, 628, 628, 646, 646, 650, 650]}, "dispersion_cm-1": {"(ζ, 0, 0)": {"ζ = 0": [0, 0, 0, 33, 33, 70, 93, 95, 95, 100, 113, 113, 146, 151, 202, 202, 215, 215, 257, 261, 262, 274, 275, 275, 277, 277, 294, 294, 301, 301, 422, 422, 429, 429, 506, 514, 522, 522, 523, 523, 537, 537, 562, 562, 562, 562, 613, 629, 637, 637, 637, 637, 651, 651], "ζ = 1/4*": [29, 43, 59, 64, 83, 89, 94, 95, 100, 105, 119, 126, 132, 132, 198, 206, 207, 212, 235, 243, 247, 253, 260, 261, 268, 271, 307, 312, 321, 330, 415, 421, 437, 438, 505, 508, 518, 521, 525, 526, 549, 552, 555, 564, 566, 569, 595, 623, 624, 634, 641, 646, 648, 651], "ζ = 1/2": [52, 54, 67, 73, 83, 87, 90, 94, 95, 97, 101, 124, 171, 175, 180, 197, 204, 208, 217, 226, 229, 233, 248, 255, 270, 272, 318, 320, 336, 347, 403, 408, 446, 450, 509, 509, 520, 525, 538, 541, 552, 555, 561, 564, 567, 569, 572, 606, 614, 633, 641, 643, 653, 653]}, "(ζ, ζ, 0)": {"ζ = 0": [0, 0, 0, 33, 33, 70, 93, 95, 95, 100, 113, 113, 146, 151, 202, 202, 215, 215, 257, 261, 262, 274, 275, 275, 277, 277, 294, 294, 301, 301, 422, 422, 429, 429, 506, 514, 522, 522, 523, 523, 537, 537, 562, 562, 562, 562, 613, 629, 637, 637, 637, 637, 651, 651], "ζ = 1/3*": [68, 79, 80, 80, 85, 85, 91, 94, 95, 95, 114, 114, 183, 183, 184, 192, 192, 193, 224, 224, 241, 241, 258, 258, 264, 265, 304, 304, 344, 355, 421, 421, 424, 428, 496, 496, 518, 519, 550, 550, 554, 554, 569, 570, 571, 571, 586, 586, 622, 622, 648, 648, 648, 650], "ζ = 1/2": [52, 54, 67, 73, 83, 87, 90, 94, 95, 97, 101, 124, 171, 175, 180, 197, 204, 208, 217, 226, 229, 233, 248, 255, 270, 272, 318, 320, 336, 347, 403, 408, 446, 450, 509, 509, 520, 525, 538, 541, 552, 555, 561, 564, 567, 569, 572, 606, 614, 633, 641, 643, 653, 653]}, "(0, 0, ζ)": {"ζ = 0": [0, 0, 0, 33, 33, 70, 93, 95, 95, 100, 113, 113, 146, 151, 202, 202, 215, 215, 257, 261, 262, 274, 275, 275, 277, 277, 294, 294, 301, 301, 422, 422, 429, 429, 506, 514, 522, 522, 523, 523, 537, 537, 562, 562, 562, 562, 613, 629, 637, 637, 637, 637, 651, 651], "ζ = 1/4*": [11, 11, 25, 30, 30, 63, 95, 98, 98, 100, 111, 111, 147, 150, 204, 204, 213, 213, 257, 258, 265, 273, 275, 275, 276, 276, 295, 295, 300, 300, 423, 423, 429, 429, 507, 513, 523, 523, 523, 523, 540, 540, 558, 558, 562, 562, 616, 627, 637, 637, 640, 640, 649, 649], "ζ = 1/2": [21, 21, 21, 21, 47, 47, 98, 98, 105, 105, 105, 105, 148, 148, 208, 208, 208, 208, 257, 257, 270, 270, 276, 276, 276, 276, 298, 298, 298, 298, 426, 426, 426, 426, 510, 510, 523, 523, 523, 523, 548, 548, 548, 548, 562, 562, 622, 622, 637, 637, 645, 645, 645, 645]}}, "density_of_states": {"bin_width_cm-1": 40, "percent_of_modes": [1, 7, 13, 4, 4, 9, 11, 4, 3, 0, 6, 1, 6, 10, 9, 6, 7]}, "mean_frequency_cm-1": 345, "mean_frequency_by_element_cm-1": {"Ag": 97, "Ir": 185, "Te": 217, "O": 435}, "debye_temperature_of_the_mean_frequency_K": 663, "widest_gap_cm-1": 47, "branch_groups": [{"branches": 26, "range_cm-1": [0, 277], "kinetic_energy_percent": {"O": 39, "Ag": 23, "Ir": 20, "Te": 18}}, {"branches": 4, "range_cm-1": [294, 356], "kinetic_energy_percent": {"O": 78, "Te": 15}}, {"branches": 4, "range_cm-1": [403, 450], "kinetic_energy_percent": {"O": 98}}, {"branches": 20, "range_cm-1": [496, 654], "kinetic_energy_percent": {"O": 94}}], "zero_point_energy_meV_per_atom": 64.2, "vibrational_free_energy_meV_per_atom": {"50 K": 64, "100 K": 62, "200 K": 51, "298 K": 32, "600 K": -61, "1000 K": -240}, "vibrational_entropy_J_per_K_mol_atoms": {"50 K": 2.3, "100 K": 6.5, "200 K": 14.7, "298 K": 21.6, "600 K": 36.6, "1000 K": 48.8}, "isochoric_heat_capacity_J_per_K_mol_atoms": {"50 K": 4.0, "100 K": 8.6, "200 K": 15.3, "298 K": 19.2, "600 K": 23.2, "1000 K": 24.3}, "isochoric_specific_heat_at_298_K_J_per_g_K": 0.33, "mean_on_site_force_constant_N_per_m": {"Ag": 66, "Ir": 632, "Te": 518, "O": 205}, "rms_displacement_along_one_axis_at_298_K_Å": {"Ag": 0.099, "Ir": 0.077, "Te": 0.081, "O": 0.097}, "rms_displacement_along_one_axis_at_0_K_Å": {"Ag": 0.042, "Ir": 0.029, "Te": 0.032, "O": 0.057}, "rms_displacement_by_axis_at_298_K_Å": {"Ag": {"c": 0.106, "perpendicular to c": 0.096}, "Ir": {"c": 0.089, "perpendicular to c": 0.071}, "Te": {"c": 0.099, "perpendicular to c": 0.07}, "O": {"c": 0.106, "perpendicular to c": 0.093}}}, "ground_state": {"method": "r²SCAN", "program": "dft", "energy_above_hull_meV_per_atom": 22, "magnetic_order": "antiferromagnetic", "kind_of_order_is_decided_in_this_method": false}, "notes_on_the_results": {"notes": ["The zone's boundary is listed only where a wave doubles the cell. The softest mode there has 40% of its kinetic energy on Ir, 26% on Te, 21% on O and 14% on Ag, and moves the atoms mostly perpendicular to c.", "It's calculated as a metal, without LO–TO splitting, so if the real crystal has a gap, the top of each band of modes may be too low.", "The forces are those of its calculated antiferromagnetic order at 0 K.", "The remaining notes are on the crystal's structure and ground state.", "The magnetic order is undecided, since the states that were compared may fill their orbitals differently.", "Without a U, the gap in r²SCAN of a compound with moments on an open d shell can be several times too narrow."]}, "run_times": {"this_property": ["r²SCAN single point, 54 runs (spin-polarised): from 21 s (18 atoms, 192 k-points) to 3.5 min (36 atoms, 216 k-points) on 16 vCPUs (AMD EPYC), summing to 80 min.", "phonopy, phonon spectrum and thermal properties from given force constants (18 atoms): 2 s on 4 vCPUs (AMD EPYC).", "phonopy, phonon density of states from given force constants (18 atoms): 2 s on 4 vCPUs (AMD EPYC).", "phonopy, phonon dispersion from given force constants (18 atoms): 2 s on 4 vCPUs (AMD EPYC).", "Together these used 21 vCPU-hours."]}}